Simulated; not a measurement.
{"formula": "Sc2Au3In5", "space_group": "Cmc2_1", "property": "relaxed structure and formation energy", "method": {"name": "r²SCAN", "program": "our DFT code", "known_error": "On alloys and other crystals with few anions or none in our tests, it missed measured formation enthalpies by 0.05 eV per atom and volumes by 1.5% on average. Its competing phases and elements may have used any of our builds. Put on one zero, their energies agreed within 0.13 meV per atom in nine of ten, but about one magnetic run in fifty ended in another state."}, "notes": ["The values with spin–orbit coupling rest on a further run, with no atom moved. All the others leave it out. In our tests on six compounds, our DFT code and VASP differed by 0.01 eV per atom on average in the coupling's effect on the formation energy.", "The hull is built from a list of measured and predicted phases of these elements, in the same method. Most of those were relaxed by a learned potential and then loosely by DFT, which in a few left the potential's cell as it was.", "In our tests the cohesive energies of 22 transition metals missed by 0.4 eV per atom on average, and a compound carries its elements' errors in proportion.", "The states at the Fermi level are averaged over about 0.1 eV.", "A label such as Sc1 counts that element's sites, in the structure's order.", "The formation energy is relative to hcp Sc (ferromagnetic in r²SCAN, unlike the real metal; the moments lower that metal by about 40 meV per Sc atom), fcc Au and tetragonal In.", "Our list of phases has no other structure of this formula, so none was compared."], "values": {"formation_energy_eV_per_atom": -0.478, "energy_above_hull_meV_per_atom": 71, "cohesive_energy_eV_per_atom": 3.51, "band_gap_eV": 0.0, "states_at_fermi_level_per_eV_per_atom": 0.32, "unenhanced_sommerfeld_coefficient_mJ_per_K2_per_mol_of_atoms": 0.75, "density_g_per_cm3": 9.64, "volume_Å3_per_atom": 21.61, "magnetic_order": "none", "formation_energy_with_spin_orbit_eV_per_atom": -0.5, "band_gap_with_spin_orbit_eV": 0.0, "states_at_fermi_level_with_spin_orbit_per_eV_per_atom": 0.31, "dimensions_of_bonding": 3, "is_polar": true, "nearest_neighbours_Å": {"Au–In": 2.69, "Sc–Au": 2.86, "Sc–In": 3.15}, "neighbours": {"Sc1": "5 Au (1 at 2.86, 2 at 3.00 and 2 at 3.29 Å) and 8 In at 3.17 to 3.50 Å", "Sc2": "10 In at 3.15 to 3.62 Å and 4 Au (2 at 3.19 and 2 at 3.42 Å)", "Au1": "6 In (1 at 2.72, 2 at 2.77 and 3 at 2.86 Å) and 3 Sc (1 at 2.86 and 2 at 3.19 Å)", "Au2": "7 In at 2.75 to 2.86 Å and 2 Sc at 3.42 Å", "Au3": "5 In at 2.69 to 2.86 Å and 4 Sc (2 at 3.00 and 2 at 3.29 Å)", "In1": "3 Au (2 at 2.77 and 1 at 2.86 Å), 5 In (1 at 2.93, 2 at 3.18 and 2 at 3.58 Å) and 4 Sc (2 at 3.30, 1 at 3.32 and 1 at 3.47 Å)", "In2": "3 Au (2 at 2.77 and 1 at 2.82 Å), 4 In (1 at 2.93, 1 at 3.20 and 2 at 3.25 Å) and 3 Sc (2 at 3.15 and 1 at 3.57 Å)", "In3": "4 Au (1 at 2.72, 2 at 2.75 and 1 at 2.77 Å), 3 Sc (2 at 3.16 and 1 at 3.50 Å) and 5 In (1 at 3.20, 2 at 3.25 and 2 at 3.42 Å)", "In4": "4 Au (1 at 2.78 and 3 at 2.86 Å), 5 In (1 at 3.21, 2 at 3.42 and 2 at 3.58 Å) and 3 Sc (2 at 3.36 and 1 at 3.62 Å)", "In5": "4 Au (1 at 2.69, 2 at 2.77 and 1 at 2.86 Å), 5 Sc (2 at 3.17, 1 at 3.31 and 2 at 3.50 Å) and 3 In (2 at 3.18 and 1 at 3.21 Å)"}, "shortest_distances_of_other_pairs_Å": {"Sc–Sc": 3.92}, "lowest_mixture_of_other_formulas": [{"formula": "ScAuIn", "space_group": "P-62c", "share_of_atoms": 0.525, "formation_energy_eV_per_atom": -0.748, "structure_is_by_analogy": true}, {"formula": "AuIn2", "space_group": "Fm-3m", "share_of_atoms": 0.375, "formation_energy_eV_per_atom": -0.312, "structure_is_from": "the Materials Project"}, {"formula": "ScIn3", "space_group": "Pm-3m", "share_of_atoms": 0.1, "formation_energy_eV_per_atom": -0.396, "structure_is_from": "the Materials Project"}], "energy_above_that_mixture_meV_per_atom": 71}, "structure": {"cell": {"a": 4.374, "b": 26.558, "c": 7.441}, "sites": [["Sc", "4a", 0, 0.023, 0], ["Sc", "4a", 0, 0.3245, 0.0667], ["Au", "4a", 0, 0.1081, 0.7652], ["Au", "4a", 0, 0.2746, 0.565], ["Au", "4a", 0, 0.4573, 0.7664], ["In", "4a", 0, 0.0978, 0.3831], ["In", "4a", 0, 0.2041, 0.2806], ["In", "4a", 0, 0.2075, 0.8507], ["In", "4a", 0, 0.381, 0.51], ["In", "4a", 0, 0.4471, 0.1488]], "relaxed_in": "r²SCAN", "before_relaxation": {"source": "a guess, made by putting other elements into a known structure and scaling its cell", "space_group": "Cmc2_1", "cell": {"a": 4.448, "b": 26.553, "c": 7.347}, "sites": [["Sc", "4a", 0, 0.0214, 0], ["Sc", "4a", 0, 0.3247, 0.055], ["Au", "4a", 0, 0.109, 0.7555], ["Au", "4a", 0, 0.2753, 0.5553], ["Au", "4a", 0, 0.4559, 0.7777], ["In", "4a", 0, 0.0994, 0.3704], ["In", "4a", 0, 0.2058, 0.2671], ["In", "4a", 0, 0.2078, 0.8444], ["In", "4a", 0, 0.3804, 0.5111], ["In", "4a", 0, 0.447, 0.1617]]}}, "notes_on_the_results": {"notes": ["DFT reaches this structure both by itself and after a learned potential has taken the relaxation's first steps. No distortion of lower symmetry was looked for, except any that an order of spins or orbitals brings, so the crystal may be unstable against one.", "No lower state came from starting with parallel or opposed spins."]}, "run_times": {"relaxation_and_ground_state": ["The learned potential PET-MAD, first guess at the structure, which DFT may not use (20 atoms): 12 s on 4 vCPUs (Intel Xeon).", "Our DFT code, r²SCAN single point, 5 runs (20 atoms): from 35 s (80 k-points, light settings) to 58 s (100 k-points, light settings) on 4 vCPUs (Intel Xeon), summing to 3.8 min.", "Our DFT code, r²SCAN single point, 9 runs: from 21 s (20 atoms, 80 k-points, spin-polarised, light settings) to 2.4 min (40 atoms, 50 k-points, spin-polarised, light settings) on 16 vCPUs (Intel Xeon), summing to 8.7 min.", "Our DFT code, r²SCAN relaxation, 2 runs (20 atoms, 5 steps): 27 s (40 k-points) and 35 s (135 k-points) on 16 vCPUs (Intel Xeon).", "Our DFT code, r²SCAN single point with band energies (20 atoms, 120 k-points, bands at 123 k-points): 84 s on 16 vCPUs (Intel Xeon).", "Our DFT code, r²SCAN single point with density of states (20 atoms, 80 k-points, 640-point k-mesh for the density of states): 69 s on 16 vCPUs (Intel Xeon).", "Our DFT code, r²SCAN+SOC single point with density of states (20 atoms, 80 k-points, 640-point k-mesh for the density of states): 3.0 min on 16 vCPUs (Intel Xeon).", "Together these used 4.3 vCPU-hours."]}}